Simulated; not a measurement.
{"formula": "TlCoSbCl6", "space_group": "P312", "property": "relaxed structure and formation energy", "method": {"name": "r²SCAN+U+rVV10 (U = 2.3 eV on Co)", "program": "our DFT code", "known_error": "On oxides and halides with a U in our tests, it missed measured formation enthalpies by 0.03 eV per atom and volumes by 2% on average. Its competing phases and elements may have used any of our builds. Put on one zero, their energies agreed within 0.13 meV per atom in nine of ten, but about one magnetic run in fifty ended in another state."}, "notes": ["A learned potential took the relaxation's first steps, and DFT finished it. No distortion of lower symmetry was looked for, except any that an order of spins or orbitals brings, so the crystal may be unstable against one.", "The values with spin–orbit coupling rest on a further run, with no atom moved and the spins started along c. All the others leave it out. In our tests on six compounds, our DFT code and VASP differed by 0.01 eV per atom on average in the coupling's effect on the formation energy.", "The hull is built from a list of measured and predicted phases of these elements, in the same method. Most of those were relaxed by a learned potential and then loosely by DFT, which in a few left the potential's cell as it was.", "The energies of the metals with a U, and of O₂, F₂ and Cl₂, each have a shift that is fitted to measured formation enthalpies.", "The formation energy is relative to hcp Tl, Co's fitted energy, rhombohedral Sb and Cl₂'s fitted energy.", "Our list of phases has no other structure of this formula, so none was compared.", "In our tests on five chlorides and bromides, the gap in r²SCAN with a U was up to 1.5 eV too narrow.", "r²SCAN+U+rVV10 can choose the wrong magnetic order, or give one to a crystal that really has none."], "caution": "Some of these results are doubtful; see the notes after them.", "values": {"formation_energy_eV_per_atom": -1.012, "energy_above_hull_meV_per_atom": 60, "band_gap_eV": 2.35, "gap_is_direct": false, "least_direct_gap_eV": 2.51, "density_g_per_cm3": 3.78, "volume_Å3_per_atom": 29.15, "magnetic_order": "ferromagnetic", "kind_of_order_is_decided_in_this_method": false, "net_moment_μB_per_formula_unit": 3.0, "formation_energy_with_spin_orbit_eV_per_atom": -0.987, "band_gap_with_spin_orbit_eV": 2.33, "dimensions_of_bonding": 3, "is_polar": false, "nearest_neighbours_Å": {"Co–Cl": 2.46, "Sb–Cl": 2.66, "Tl–Cl": 3.14}, "neighbours": {"Tl": "6 Cl at 3.14 Å [TlCl₆ octahedron, angles 84 to 99°]", "Co": "6 Cl at 2.46 Å [CoCl₆ octahedron, angles 87 to 95°]", "Sb": "6 Cl at 2.66 Å [SbCl₆ octahedron, angles 79 to 95°]", "Cl": "1 Co at 2.46 Å, 1 Sb at 2.66 Å (Co–Cl–Sb 97°) and 1 Tl at 3.14 Å"}, "shortest_distances_of_other_pairs_Å": {"Co–Sb": 3.84}, "lowest_mixture_of_other_formulas": [{"formula": "Tl2SbCl5", "space_group": "P2_1/c", "share_of_atoms": 0.444, "formation_energy_eV_per_atom": -1.111, "structure_is_by_analogy": true}, {"formula": "CoCl2", "space_group": "R-3m", "share_of_atoms": 0.333, "formation_energy_eV_per_atom": -1.06, "structure_is_from": "the Materials Project"}, {"formula": "SbCl3", "space_group": "Pnma", "share_of_atoms": 0.222, "formation_energy_eV_per_atom": -1.015, "structure_is_from": "the Materials Project"}], "energy_above_that_mixture_meV_per_atom": 60}, "structure": {"cell": {"a": 6.645, "c": 6.861}, "sites": [["Tl", "1a", 0, 0, 0], ["Co", "1d", "1/3", "2/3", 0.5], ["Sb", "1f", "2/3", "1/3", 0.5], ["Cl", "6l", 0.0227, 0.3772, 0.7099]], "relaxed_in": "r²SCAN+U+rVV10 (U = 2.3 eV on Co)", "before_relaxation": {"source": "a calculated one from the Alexandria database", "space_group": "P312", "cell": {"a": 6.713, "c": 7.102}, "sites": [["Tl", "1a", 0, 0, 0], ["Co", "1d", "1/3", "2/3", 0.5], ["Sb", "1f", "2/3", "1/3", 0.5], ["Cl", "6l", 0.0243, 0.3797, 0.7011]]}}, "notes_on_the_results": {"notes": ["Another state ties with parallel spins, which are shown by convention.", "The lowest orders that were compared lie within 1 meV per magnetic atom of each other, so in this method the crystal would order only below about 10 K, if at all, unless other pairs of spins couple more strongly.", "Through its 6 Cl, Tl shares corners with 6 Co and 6 Sb. Through its 6 Cl, Co shares edges with 3 Sb, and corners with 6 Tl. Through its 6 Cl, Sb shares edges with 3 Co, and corners with 6 Tl.", "The magnetic order is undecided, since the lowest states are too close to rank with confidence.", "The gap depends on the order: in r²SCAN+U+rVV10 and on the same k-points, another state, with opposed spins and no net moment, has a gap that is 0.06 eV wider.", "Occupations of the d shells' natural orbitals, out of 1 for each spin, with U = 2.3 eV on Co: Co, majority 1.00 × 5 and minority 0.99 × 2, 0.13 × 2, 0.04.", "The electrons with a U may settle in several states, and this is the lowest that a search found in this cell.", "The band gap runs from the top of the valence bands at Γ in the majority spin to the bottom of the conduction bands at a point near k = (0.65, −0.32, 0.1) in the other. The least direct gap within one spin lies at a point near k = (0.32, 0.32, 0.17). Here k is in the reciprocal axes of the conventional cell."]}, "run_times": {"relaxation_and_ground_state": ["The learned potential PET-OMat, first guess at the structure, which DFT may not use (9 atoms): 10 s on 4 vCPUs (Intel Xeon).", "Our DFT code, r²SCAN+U+rVV10 single point, 10 runs: from 6 s (9 atoms, 3×3×3 k-mesh, light settings) to 22 s (9 atoms, 4×4×4 k-mesh, spin-polarised) on 4 vCPUs (Intel Xeon), summing to 2.3 min.", "Our DFT code, r²SCAN+U+rVV10 search for the lowest filling of the orbitals, 2 runs (9 atoms, 12 k-points, spin-polarised, light settings): 16 to 31 s each on 4 vCPUs (Intel Xeon).", "Our DFT code, r²SCAN+U+rVV10 relaxation, 3 runs (spin-polarised): from 15 s (9 atoms, 4×4×4 k-mesh, 8 steps) to 21 s (18 atoms, 96 k-points, 2 steps) on 16 vCPUs, summing to 57 s.", "Our DFT code, r²SCAN+U+rVV10 single point with band energies, 3 runs (9 atoms, 192 k-points, spin-polarised): from 11 s (bands at 12 k-points) to 28 s (bands at 46 k-points) on 16 vCPUs, summing to 65 s.", "Our DFT code, r²SCAN+U+rVV10 single point with band energies (9 atoms, 3×3×3 k-mesh, bands at 17 k-points, spin-polarised): 18 s on 4 vCPUs (Intel Xeon).", "Our DFT code, r²SCAN+U+rVV10+SOC single point with band energies (9 atoms, 3×3×3 k-mesh, bands at 17 k-points): 13 s on 16 vCPUs (Intel Xeon).", "Together these used 50 vCPU-minutes."]}}